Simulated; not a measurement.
{"formula": "K2ThMo3O12", "space_group": "C2/c", "property": "elastic stiffness", "method": {"name": "r²SCAN, from the stresses under strains of about 1% with the atoms relaxed, at 0 K", "program": "dft", "known_error": "In our tests of r²SCAN on semiconductors and insulators without moments, the bulk modulus was typically 6% from the measured one (167 crystals), and the shear modulus 4%, mostly too high (57)."}, "notes": ["The constants are the independent ones, in Voigt's notation, with x along a and y in the plane of a and b.", "The first three moduli are a polycrystal's, as Hill's means of Reuss's and Voigt's bounds, and they give the sound speeds and the Debye temperature. The hydrostatic bulk modulus is a single crystal's, in the limit of zero pressure. The minimum conductivity is Cahill's estimate of what vibrations alone would carry in the same solid fully disordered, at high temperature, and isn't the crystal's.", "An elastically stable crystal can still have unstable vibrations.", "The values leave out spin–orbit coupling.", "The remaining notes are on the crystal's structure and ground state.", "In a wide-gap oxide of Ti, V, Nb, Ta, Mo or W, the gap in r²SCAN is typically 0 to 15% below the measured edge of absorption, by our tests."], "caution": "The crystal's structure or ground state is in some doubt; see the notes after the results.", "structure": {"cell": {"a": 17.741, "b": 12.122, "c": 5.371, "beta": 105.65}, "sites": [["K", "8f", 0.1676, 0.1221, 0.4225], ["Th", "4e", 0, 0.3714, 0.25], ["Mo", "4e", 0, 0.8571, 0.25], ["Mo", "8f", 0.1562, 0.3898, 0.8973], ["O", "8f", 0.0424, 0.2272, 0.5405], ["O", "8f", 0.0734, 0.0606, 0.9346], ["O", "8f", 0.074, 0.4604, 0.6516], ["O", "8f", 0.1084, 0.3121, 0.0971], ["O", "8f", 0.2062, 0.3009, 0.7509], ["O", "8f", 0.2229, 0.4729, 0.1115]], "relaxed_in": "r²SCAN", "starting_structure": "a measured one from the Crystallography Open Database"}, "values": {"bulk_modulus_GPa": 39.1, "shear_modulus_GPa": 22.5, "young_modulus_GPa": 56.6, "poisson_ratio": 0.26, "elastically_stable": true, "elastic_constants_GPa": {"C11": 79.4, "C12": 28.9, "C13": 22.6, "C22": 53.5, "C23": 20.8, "C33": 83.5, "C44": 27.1, "C55": 18.4, "C66": 23.4, "C15": -9.9, "C25": -1.8, "C35": -0.1, "C46": -2.1}, "density_g_per_cm3": 4.72, "hydrostatic_bulk_modulus_GPa": 38.1, "bulk_modulus_bounds_GPa": [38.1, 40.1], "shear_modulus_bounds_GPa": [21.5, 23.4], "universal_anisotropy_index": 0.48, "bulk_over_shear_modulus": 1.74, "young_moduli_along_x_y_z_GPa": [57.6, 40.8, 73.1], "linear_compressibilities_along_x_y_z_per_TPa": [6.62, 12.5, 7.07], "longitudinal_sound_speed_km_per_s": 3.83, "transverse_sound_speed_km_per_s": 2.18, "mean_sound_speed_km_per_s": 2.42, "debye_temperature_K": 290, "minimum_lattice_thermal_conductivity_W_per_m_K": 0.73}, "measured": ["Measured: density 4.75 g/cm³ (monoclinically distorted scheelite, experimental).", "Measured: density 4.75 g/cm³ (monoclinically distorted scheelite, from lattice constants, X-ray)."], "ground_state": {"method": "r²SCAN", "program": "dft", "energy_above_hull_meV_per_atom": 0, "magnetic_order": "none"}, "notes_on_the_results": {"notes": ["The remaining notes are on the crystal's structure and ground state.", "Learned potentials relaxed some other structures of this formula and put them higher, and DFT didn't calculate them, so one may still be lower."]}, "run_times": {"this_property": ["r²SCAN relaxation in a fixed cell for the elastic constants, 5 runs (36 atoms, 40 k-points): from 47 s (2 steps) to 1.8 min (6 steps) on 4 vCPUs, summing to 7.6 min.", "r²SCAN relaxation in a fixed cell for the elastic constants, 2 runs (36 atoms, 40 k-points, 7 steps): 5 s each on one H100 GPU.", "r²SCAN relaxation in a fixed cell for the elastic constants, 2 runs (36 atoms, 40 k-points, 7 steps): 43 to 65 s each on 16 vCPUs.", "Together these used 59 vCPU-minutes and 10 s of an H100."]}}